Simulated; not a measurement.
{"material": "amorphous Y₀.₆Be₀.₄O₁.₃ on GaN", "family": "amorphous insulators on GaN and silicon carbide", "design": {"channel": "GaN", "host": "Y", "guest": "Be", "share": 0.4, "nitrogen": 0}, "what": "one cell of amorphous Y₀.₆Be₀.₄O₁.₃", "formula": "Be20Y30O65", "method": "Quenched from the melt with the learned potential PET-MAD, which also gave the vibrations, and relaxed with its cell in r²SCAN (our DFT code). The gap with vibrations is from one snapshot, so its difference from the gap at rest is noisy. A gap is at Γ. It passes over one filled level for every 20 anions, and up to as many empty ones that are spread over fewer than ten atoms. The optical permittivity is from r²SCAN in VASP.", "check_against_measurements": {"summary": "Barriers for holes were compared with 18 photoemission values from three groups, mostly of simple oxides on GaN. A change of insulator within one group's values was 0.63 eV off, against 1.03 eV for predicting no change, but among the metal oxides alone it was hardly better than predicting no change. Barriers for electrons failed the same check (1.6 eV off, no better than no change), and oxynitrides, the interface's own dipole and the other properties are unchecked.", "properties": {"barrier for holes": {"bar": "missed, with an error in a change of 0.63 eV, where 0.5 was allowed and predicting no change gives 1.03", "least_change_taken_as_resolved": "0.65 eV"}}, "failed": {"barrier for electrons": "an error in a change of 1.63 eV, against a bar of 0.50 and 1.60 for predicting no change"}}, "known_limit": "Against 12 measured cases on GaN and SiC, ten of this method's conduction edges were within about 0.8 eV, as often high as low. MgO's was about 3 eV too low, and that of an oxide of Al and Ti 1.5 eV too high. So a change in the barrier for electrons between insulators was no better than predicting none.", "caveats": ["By our own rule, a cell is partly crystallised if its cations' strongest Bragg peak is over half a perfect crystal's. Glassy ones have 0.15 to 0.4 of it, and some lie between.", "The hybrid's gaps of these glasses can miss those of real films by about 2 eV either way. Silica's is 9.9 eV against a measured 8.9 (Afanas'ev and Stesmans, 2000), and MgO's barriers on GaN are 2.3 eV for holes and 0.1 for electrons, against a measured 1.2 and 2.8 (Supardan and colleagues, 2019)."], "quench_ps": 14.1, "partly_crystallised": false, "density_g_cm3": 4.565, "optical_permittivity_zz": 3.568, "gap_ev": {"r2scan": 4.55, "hse06": 5.533, "dielectric_dependent_pbe0": 6.546, "dielectric_dependent_pbe0_with_vibrations": 6.341}, "cations": {"Be": {"anions_around": 3.65, "median_bond_angstrom": 1.62}, "Y": {"anions_around": 6.867, "median_bond_angstrom": 2.318}}, "largest_force_left_ev_angstrom": 0.04, "structure_from_learned_potential": {"lattice_angstrom": [[11.225, 0.0, 0.0], [0.0, 11.225, 0.0], [0.0, 0.0, 11.225]], "sites_fractional": [["Y", 0.7056, 0.2225, 0.6705], ["Be", 0.7889, 0.6055, 0.934], ["Be", 0.522, 0.9886, 0.1053], ["Be", 0.195, 0.8116, 0.2634], ["Y", 0.1684, 0.9011, 0.5693], ["O", 0.4184, 0.1893, 0.3687], ["O", 0.0972, 0.2668, 0.3383], ["O", 0.9627, 0.0583, 0.4777], ["Y", 0.9259, 0.3052, 0.2315], ["Y", 0.503, 0.4949, 0.7892], ["O", 0.1854, 0.7658, 0.7196], ["O", 0.7729, 0.3299, 0.1096], ["Be", 0.7457, 0.4675, 0.1099], ["O", 0.0563, 0.0184, 0.7166], ["O", 0.0936, 0.7056, 0.2689], ["O", 0.5585, 0.7478, 0.2126], ["O", 0.6001, 0.0719, 0.1821], ["O", 0.3226, 0.7377, 0.2989], ["O", 0.5269, 0.9628, 0.4033], ["Be", 0.0731, 0.882, 0.0444], ["O", 0.4623, 0.5097, 0.9929], ["Y", 0.935, 0.7019, 0.1386], ["Be", 0.5922, 0.6216, 0.2565], ["Be", 0.5303, 0.4464, 0.096], ["Y", 0.5705, 0.6909, 0.0212], ["Y", 0.333, 0.3201, 0.2316], ["Y", 0.9767, 0.6415, 0.4436], ["O", 0.0862, 0.5548, 0.6992], ["O", 0.7705, 0.7205, 0.0043], ["Be", 0.7117, 0.3843, 0.8511], ["O", 0.7126, 0.492, 0.9539], ["Y", 0.9125, 0.4443, 0.6913], ["Y", 0.0705, 0.2171, 0.5316], ["O", 0.511, 0.3249, 0.1486], ["O", 0.0461, 0.2847, 0.7267], ["O", 0.7889, 0.9822, 0.3451], ["O", 0.1891, 0.879, 0.131], ["Y", 0.3474, 0.0092, 0.3255], ["O", 0.8887, 0.5789, 0.8454], ["Y", 0.6173, 0.1423, 0.3612], ["O", 0.552, 0.6949, 0.8258], ["Y", 0.8643, 0.9538, 0.6259], ["O", 0.6265, 0.5317, 0.161], ["Be", 0.831, 0.3185, 0.4434], ["Y", 0.9315, 0.4199, 0.9709], ["O", 0.7991, 0.0655, 0.7757], ["O", 0.1883, 0.5856, 0.441], ["O", 0.4871, 0.9619, 0.7847], ["O", 0.3304, 0.9092, 0.9368], ["Y", 0.7733, 0.9194, 0.9448], ["Y", 0.2443, 0.085, 0.0204], ["O", 0.3935, 0.3474, 0.7277], ["O", 0.883, 0.517, 0.1279], ["O", 0.2463, 0.5104, 0.2073], ["O", 0.0316, 0.2712, 0.0406], ["O", 0.0578, 0.7502, 0.9822], ["Be", 0.1154, 0.1575, 0.2565], ["Y", 0.439, 0.1738, 0.8123], ["O", 0.8366, 0.8205, 0.7784], ["O", 0.6036, 0.2854, 0.8615], ["O", 0.1285, 0.4515, 0.9389], ["O", 0.2426, 0.1327, 0.213], ["O", 0.3725, 0.7238, 0.067], ["O", 0.228, 0.0969, 0.5891], ["O", 0.1776, 0.9145, 0.3709], ["Y", 0.4086, 0.6512, 0.4699], ["Y", 0.2752, 0.5584, 0.0266], ["O", 0.8678, 0.2964, 0.5715], ["Be", 0.4697, 0.9611, 0.924], ["Y", 0.6792, 0.8297, 0.3624], ["Be", 0.1993, 0.6286, 0.7164], ["O", 0.2376, 0.1571, 0.8276], ["O", 0.5827, 0.9026, 0.9987], ["O", 0.6944, 0.4461, 0.7169], ["Y", 0.4121, 0.2908, 0.5337], ["O", 0.8588, 0.4386, 0.3843], ["O", 0.2109, 0.3626, 0.5553], ["Be", 0.2425, 0.4625, 0.4678], ["Y", 0.9617, 0.1443, 0.8587], ["Be", 0.1766, 0.0942, 0.721], ["Y", 0.3762, 0.7894, 0.7813], ["O", 0.8572, 0.7416, 0.3207], ["O", 0.8373, 0.3164, 0.8368], ["O", 0.2742, 0.2997, 0.0424], ["Y", 0.0075, 0.73, 0.802], ["O", 0.728, 0.0792, 0.537], ["O", 0.4091, 0.9215, 0.163], ["O", 0.8355, 0.5948, 0.5801], ["O", 0.8342, 0.0887, 0.0183], ["O", 0.5344, 0.588, 0.6107], ["O", 0.6893, 0.8332, 0.5678], ["O", 0.9993, 0.0988, 0.2136], ["Be", 0.313, 0.8531, 0.0637], ["Be", 0.4187, 0.7771, 0.1999], ["Be", 0.1497, 0.3345, 0.0143], ["Y", 0.2049, 0.3871, 0.7566], ["O", 0.9349, 0.8969, 0.1188], ["O", 0.9949, 0.8129, 0.5366], ["O", 0.3106, 0.5818, 0.7834], ["O", 0.5166, 0.152, 0.6369], ["O", 0.6164, 0.3139, 0.4913], ["O", 0.0596, 0.0162, 0.9845], ["O", 0.3781, 0.8268, 0.5832], ["Be", 0.8315, 0.0887, 0.4288], ["Be", 0.951, 0.0406, 0.0918], ["O", 0.8114, 0.2122, 0.3591], ["O", 0.4617, 0.0902, 0.9905], ["Be", 0.2098, 0.616, 0.2978], ["Y", 0.5406, 0.9628, 0.5968], ["Y", 0.6427, 0.2032, 0.0488], ["Y", 0.9735, 0.926, 0.3221], ["Y", 0.7047, 0.6923, 0.6953], ["Y", 0.6774, 0.4926, 0.4997], ["O", 0.5931, 0.6279, 0.3895], ["O", 0.375, 0.453, 0.4233]]}, "structure_after_r2scan": {"lattice_angstrom": [[10.733, 0.151, 0.049], [0.151, 11.507, -0.153], [0.049, -0.153, 11.453]], "sites_fractional": [["Y", 0.7038, 0.2191, 0.685], ["Be", 0.8029, 0.5927, 0.9323], ["Be", 0.5255, 0.9871, 0.1005], ["Be", 0.202, 0.8089, 0.2664], ["Y", 0.1669, 0.9206, 0.5696], ["O", 0.4109, 0.2029, 0.3632], ["O", 0.0851, 0.2708, 0.3203], ["O", 0.969, 0.0579, 0.4721], ["Y", 0.9012, 0.3374, 0.2636], ["Y", 0.4922, 0.5063, 0.7928], ["O", 0.1681, 0.776, 0.7144], ["O", 0.7841, 0.3288, 0.1076], ["Be", 0.7479, 0.4659, 0.1052], ["O", 0.0527, 0.0281, 0.6998], ["O", 0.0997, 0.7032, 0.2695], ["O", 0.5748, 0.7504, 0.2134], ["O", 0.5913, 0.0777, 0.1815], ["O", 0.3322, 0.738, 0.3001], ["O", 0.5162, 0.9738, 0.4088], ["Be", 0.0744, 0.8648, 0.0499], ["O", 0.4519, 0.5114, 0.9937], ["Y", 0.9308, 0.695, 0.1484], ["Be", 0.5975, 0.6262, 0.2598], ["Be", 0.5251, 0.4509, 0.0939], ["Y", 0.5778, 0.6858, 0.0255], ["Y", 0.3318, 0.3091, 0.2104], ["Y", 0.9735, 0.6571, 0.4594], ["O", 0.071, 0.5709, 0.6722], ["O", 0.7888, 0.7115, 0.9925], ["Be", 0.7125, 0.3823, 0.8591], ["O", 0.7222, 0.4882, 0.9607], ["Y", 0.8872, 0.456, 0.6845], ["Y", 0.0638, 0.2233, 0.5169], ["O", 0.5159, 0.3307, 0.1427], ["O", 0.0838, 0.2567, 0.7177], ["O", 0.7822, 0.987, 0.3478], ["O", 0.1896, 0.8755, 0.1358], ["Y", 0.3404, 0.0205, 0.3169], ["O", 0.9132, 0.5576, 0.8547], ["Y", 0.6154, 0.1369, 0.3584], ["O", 0.5474, 0.6854, 0.841], ["Y", 0.8644, 0.9578, 0.6261], ["O", 0.6254, 0.5326, 0.1626], ["Be", 0.7809, 0.3096, 0.4664], ["Y", 0.9444, 0.3989, 0.9771], ["O", 0.7947, 0.0654, 0.7783], ["O", 0.2015, 0.5909, 0.4399], ["O", 0.5256, 0.9153, 0.7825], ["O", 0.3408, 0.8971, 0.9388], ["Y", 0.7779, 0.9148, 0.9423], ["Y", 0.2365, 0.0669, 0.0076], ["O", 0.3801, 0.3578, 0.7325], ["O", 0.8928, 0.5094, 0.1371], ["O", 0.2532, 0.5061, 0.2096], ["O", 0.0613, 0.2421, 0.9992], ["O", 0.0816, 0.7227, 0.9989], ["Be", 0.1032, 0.1627, 0.2367], ["Y", 0.4244, 0.205, 0.845], ["O", 0.8442, 0.822, 0.7758], ["O", 0.6084, 0.2886, 0.8766], ["O", 0.1495, 0.4386, 0.9345], ["O", 0.2395, 0.1361, 0.1959], ["O", 0.3786, 0.7239, 0.0778], ["O", 0.2351, 0.1147, 0.5724], ["O", 0.182, 0.9148, 0.3688], ["Y", 0.3989, 0.673, 0.4764], ["Y", 0.2567, 0.5791, 0.0384], ["O", 0.8684, 0.2951, 0.5787], ["Be", 0.4886, 0.9464, 0.9163], ["Y", 0.6735, 0.8354, 0.3688], ["Be", 0.1874, 0.6446, 0.6934], ["O", 0.2449, 0.1185, 0.8225], ["O", 0.5924, 0.8907, 0.0073], ["O", 0.6827, 0.4418, 0.7263], ["Y", 0.4016, 0.2785, 0.5433], ["O", 0.8143, 0.4343, 0.4071], ["O", 0.2041, 0.3718, 0.5386], ["Be", 0.2626, 0.4728, 0.4755], ["Y", 0.9699, 0.1324, 0.8532], ["Be", 0.1701, 0.1276, 0.7068], ["Y", 0.3726, 0.7875, 0.7779], ["O", 0.8552, 0.7424, 0.3246], ["O", 0.8475, 0.3158, 0.8333], ["O", 0.305, 0.268, 0.0118], ["Y", 0.007, 0.7224, 0.8227], ["O", 0.7259, 0.0826, 0.543], ["O", 0.414, 0.9207, 0.1642], ["O", 0.8122, 0.6046, 0.5872], ["O", 0.8307, 0.0818, 0.0165], ["O", 0.5255, 0.6207, 0.6238], ["O", 0.6852, 0.8483, 0.5644], ["O", 0.9981, 0.0857, 0.2012], ["Be", 0.3216, 0.8512, 0.0678], ["Be", 0.429, 0.7802, 0.2033], ["Be", 0.1787, 0.3125, 0.9787], ["Y", 0.1909, 0.4146, 0.7357], ["O", 0.9301, 0.8846, 0.1159], ["O", 0.994, 0.8249, 0.524], ["O", 0.2978, 0.5939, 0.7637], ["O", 0.5052, 0.1577, 0.6661], ["O", 0.6265, 0.3054, 0.5036], ["O", 0.0521, 0.9832, 0.9716], ["O", 0.3686, 0.8426, 0.5871], ["Be", 0.8308, 0.0891, 0.4347], ["Be", 0.947, 0.0273, 0.0866], ["O", 0.8071, 0.211, 0.3687], ["O", 0.4785, 0.0752, 0.9783], ["Be", 0.2145, 0.6139, 0.2993], ["Y", 0.5293, 0.9773, 0.6036], ["Y", 0.6527, 0.1978, 0.0502], ["Y", 0.9753, 0.9296, 0.3161], ["Y", 0.684, 0.7211, 0.6955], ["Y", 0.6373, 0.4976, 0.506], ["O", 0.5853, 0.638, 0.391], ["O", 0.4074, 0.4673, 0.4731]]}, "run_times": ["r²SCAN and HSE06 on the channel's crystal in our DFT code (4 atoms): 11 s on 16 vCPUs (Intel Xeon).", "melt, quench and vibrations of the glass with PET-MAD, 6 runs (115 atoms): 3,031 to 3,134 s each on 4 vCPUs (AMD EPYC).", "r²SCAN relaxation of the glass in our DFT code, 6 runs (115 atoms): 94 to 575 s each on 16 vCPUs (AMD EPYC, Intel Xeon).", "levels of the glass in our DFT code, once with HSE06 and twice with dielectric-dependent PBE0, 6 runs (115 atoms): 187 to 398 s each on 16 vCPUs (AMD EPYC, Intel Xeon).", "melt and quench of the insulator on the channel with PET-MAD, 10 runs (292 atoms): 877 to 1,833 s each on 16 vCPUs (AMD EPYC, Intel Xeon).", "r²SCAN relaxation of the stack in our DFT code, 10 runs (382 atoms): 341 to 875 s each on 16 vCPUs (AMD EPYC, Intel Xeon)."]}